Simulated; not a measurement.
{"formula": "Ge(SO3)2", "space_group": "P2_1/c", "property": "point defect", "of": {"defect": "O vacancy", "site": ["O", "4e", 0.2771, 0.1717, 0.9733]}, "method": {"name": "DD-RSH-CAM supercell at one k-point, with the atoms held where r²SCAN left them after a search in PBEsol, and corrected for its size", "program": "VASP 6.6.1, with our DFT code for the band gap and the permittivities, and pydefect 0.10.1 for the correction", "known_error": "Seven anion vacancies' levels were 0.2 eV from measured ones on average."}, "notes": ["The remaining notes are on the crystal's structure and ground state.", "The gap in r²SCAN is typically 20 to 30% too narrow, by our tests."], "caution": "Some of these results are doubtful; see the notes after them.", "structure": {"cell": {"a": 4.907, "b": 6.643, "c": 8.67, "beta": 123.88}, "sites": [["Ge", "2a", 0, 0, 0], ["S", "4e", 0.32, 0.1866, 0.8086], ["O", "4e", 0.206, 0.0934, 0.2457], ["O", "4e", 0.2771, 0.1717, 0.9733], ["O", "4e", 0.3035, 0.7152, 0.5857]], "relaxed_in": "r²SCAN", "starting_structure": "a guess, made by putting other elements into another crystal's structure, and relaxing or resizing it with learned potentials"}, "values": {"host_band_gap_eV": 7.27, "stable_charges": [2, 1, 0, -1, -2], "transition_levels": [{"charges": "+2/+1", "above_valence_band_eV": 2.03, "below_conduction_band_eV": 5.24}, {"charges": "+1/0", "above_valence_band_eV": 3.8, "below_conduction_band_eV": 3.47}, {"charges": "0/-1", "above_valence_band_eV": 5.53, "below_conduction_band_eV": 1.75}, {"charges": "-1/-2", "above_valence_band_eV": 5.6, "below_conduction_band_eV": 1.67}]}, "ground_state": {"method": "r²SCAN", "program": "our DFT code", "energy_above_hull_meV_per_atom": 32, "magnetic_order": "none"}, "notes_on_the_results": {"notes": ["Charges from +2 to −2 were calculated, in a supercell of 72 atoms whose images lie 9.8 Å apart. There, at one mean-value k-point, away from Γ, VASP relaxed 15 defect structures with PBEsol, and then, with r²SCAN, the best at each charge that the defect held. A relaxation stops, often at its first step in the second functional, once it is predicted to gain under 4 meV more in the first or 8 meV in the second, and that gain is counted. One that runs out of steps may have up to 50 meV left. The size correction (after Kumagai and Oba) uses a static permittivity of 6.0 to 8.7 by axis. Of three sites it is on the one that is lowest at a charge of +2, by 0.07 and 0.21 eV in PBEsol. Its other charges were started only there, and on another site its levels may differ.", "VASP then ran DD-RSH-CAM on five of the defect's structures and on the perfect cell, with the atoms held. Those are the states that were stable in r²SCAN or might become so, and the hybrid hasn't tested any other charge. The valence-band top is the perfect cell's highest level, moved by r²SCAN's step from its k-point to the true top, and the gap of 7.3 eV is DD-RSH-CAM's by our DFT code. DD-RSH-CAM's share of exact exchange falls from 100% at short range to 33% at long range, which is the inverse of the crystal's electronic permittivity, and is half way between at 0.3 Å.", "As the Fermi level rises through the gap, the defect's charge goes from +2 to +1, then 0, then −1, then −2. (+2/+1) lies 2.03 eV above the valence-band top and 5.24 eV below the conduction-band bottom. (+1/0) lies 3.80 eV above the valence-band top and 3.47 eV below the conduction-band bottom. (0/−1) lies 5.53 eV above the valence-band top and 1.75 eV below the conduction-band bottom. (−1/−2) lies 5.60 eV above the valence-band top and 1.67 eV below the conduction-band bottom.", "Counting from the valence-band top, the study from r²SCAN's energies, in HSE06's gap of 5.1 eV, has (+2/+1) at 1.14 eV; (+1/0) at 2.25 eV; (0/−1) at 4.01 eV; (−1/−2) at 4.30 eV. That puts (+2/+1) 3.92 eV, (+1/0) 2.82 eV, (0/−1) 1.06 eV and (−1/−2) 0.77 eV below HSE06's conduction-band bottom.", "At a charge of +2, its nearest S (at first 1.56 Å away) moves about 0.7 Å outwards, and its nearest Ge (at first 1.89 Å away) moves about 0.25 Å outwards. At a charge of +1, with one unpaired electron and 80% of the atoms' spin on one S and one O, its nearest S (at first 1.56 Å away) moves about 0.05 Å inwards, and its nearest Ge (at first 1.89 Å away) moves about 0.25 Å outwards. At a charge of 0, its nearest S (at first 1.56 Å away) moves about 0.15 Å inwards, and its nearest Ge (at first 1.89 Å away) moves about 0.2 Å inwards. At a charge of −1, with one unpaired electron and 60% of the atoms' spin on one S and one Ge, its nearest S (at first 1.56 Å away) moves about 0.1 Å outwards, and its nearest Ge (at first 1.89 Å away) moves about 0.25 Å inwards. At a charge of −2, its nearest S (at first 1.56 Å away) moves about 0.15 Å outwards, and its nearest Ge (at first 1.89 Å away) moves about 0.25 Å inwards.", "At a charge of +1, DD-RSH-CAM leaves a force of 1.7 eV/Å, net of any in the perfect cell, on an atom, so that state might gain up to some tenths of an eV by relaxing.", "The charge −1 is stable by only 0.03 eV, which is within this method's error, so it may not be stable at all. In the study in r²SCAN, the last hole at a charge of +2 is bound hardly more deeply, if at all, than one that traps itself in the perfect crystal, which gains 1.32 eV with its self-interaction avoided. So it may belong or pass to the host, and that charge may not be stable. In our tests on nine oxides of Zn, Cd or main-group metals, DD-RSH-CAM's gap was always wider than the measured one, by 0.7 eV on average. So this gap may be too wide, and levels may lie nearer one edge or both than is given."]}, "run_times": {"this_property": ["Our DFT code, r²SCAN DFPT permittivity and Born charges with their ground state (18 atoms, 48 k-points, further k-points of its own for the field's response): 20 s on 16 vCPUs (Intel Xeon).", "Our DFT code, RPA@r²SCAN dielectric matrix at one q-point with its ground state (18 atoms, 2 k-points, 979 empty bands, 150 eV screening cutoff): 15 s on 16 vCPUs (AMD EPYC).", "Our DFT code, DD-RSH-CAM single point (18 atoms, 24 k-points): 38 s on 16 vCPUs (AMD EPYC).", "Our DFT code, DD-RSH-CAM's screened stand-in single point with band energies (18 atoms, 24 k-points, bands at 1 k-point): 39 s on 16 vCPUs (AMD EPYC).", "Our DFT code, r²SCAN single point (18 atoms, 48 k-points): 13 s on 4 vCPUs (Intel Xeon).", "Our DFT code, HSE06 single point with band energies (18 atoms, 24 k-points, bands at 1 k-point): 39 s on 16 vCPUs (AMD EPYC).", "Our DFT code, r²SCAN single point with band energies (18 atoms, 72 k-points, bands at 4 k-points): 13 s on 4 vCPUs (AMD EPYC).", "Our DFT code, r²SCAN DFPT Γ-point phonons, permittivity and Born charges with their ground state (18 atoms, 48 k-points, further k-points of its own for the field's response): 35 s on 16 vCPUs (AMD EPYC).", "pydefect, finite-size charge corrections, 20 runs: 2 to 3 s each on 4 vCPUs, summing to 54 s.", "Its runs, timed or not, include those on the perfect crystal, and the semilocal search for the defect's structures."]}}